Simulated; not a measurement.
{"formula": "Sr4AgSn8", "space_group": "Pmm2", "property": "plasma frequency and Fermi velocity", "method": {"name": "r²SCAN", "program": "The DFT code and BoltzTraP2 26.3.1", "known_error": "In our tests on 28 metals, its plasma frequencies missed the measured ones by 13% in the median and were mostly too high, most of all in the magnets Fe and FeSn, at 1.7 and 2.6 times the measured."}, "notes": ["BoltzTraP2 interpolated the bands from 1694 irreducible k-points. The sums over the Fermi surface are at 300 K, without spin–orbit coupling. The plasma frequency is Drude's, unscreened. All electrons are taken to have one mean free path λ, which isn't calculated. Correlations that make electrons heavier are left out."], "structure": {"cell": {"a": 4.465, "b": 4.424, "c": 20.687}, "sites": [["Sr", "1a", 0, 0, 0], ["Sr", "1b", 0, 0.5, 0.4939], ["Sr", "1c", 0.5, 0, 0.2174], ["Sr", "1d", 0.5, 0.5, 0.7136], ["Ag", "1a", 0, 0, 0.7752], ["Sn", "1a", 0, 0, 0.3581], ["Sn", "1a", 0, 0, 0.6433], ["Sn", "1b", 0, 0.5, 0.1509], ["Sn", "1b", 0, 0.5, 0.8658], ["Sn", "1c", 0.5, 0, 0.561], ["Sn", "1c", 0.5, 0, 0.8626], ["Sn", "1d", 0.5, 0.5, 0.0662], ["Sn", "1d", 0.5, 0.5, 0.3543]], "relaxed_in": "r²SCAN", "starting_structure": "a calculated one from the Alexandria database"}, "values": {"plasma_frequency_eV": 4.71, "rms_fermi_velocity_1e5_m_per_s": 7.38, "resistivity_times_mean_free_path_1e-16_ohm_m2": 17.9, "lowest_plasma_frequency_eV": 1.84, "highest_plasma_frequency_eV": 5.83, "resistivity_times_mean_free_path_along_best_axis_1e-16_ohm_m2": 12.3, "resistivity_times_mean_free_path_along_worst_axis_1e-16_ohm_m2": 78.9}, "ground_state": {"method": "r²SCAN", "program": "dft", "energy_above_hull_meV_per_atom": 116, "magnetic_order": "none"}, "notes_on_the_results": {"notes": ["The plasma frequency is 5.83 eV along b, 5.41 along a and 1.84 along c, with a root mean square of 4.71. On their own k-mesh, these sums have 0.49 states per eV and atom at the Fermi level.", "The resistivity times λ is 12.3 × 10⁻¹⁶ Ω m² along b, 13.5 along a and 78.9 along c, with a harmonic mean of 17.9."]}, "run_times": {"this_property": ["r²SCAN single point with band energies, 10 runs (13 atoms, 140 k-points): from 14 s (bands at 55 k-points) to 1.9 min (bands at 675 k-points) on 16 vCPUs, summing to 11 min.", "BoltzTraP2, band interpolation and Boltzmann transport, 5 runs (13 atoms, 9 bands): from 5 s (118 irreducible k-points) to 18 s (1,694 irreducible k-points) on 4 vCPUs (AMD EPYC), summing to 45 s.", "Together these used 3.1 vCPU-hours."]}}